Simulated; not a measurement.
{"formula": "La5Pt3", "space_group": "P6_3/mcm", "property": "relaxed structure and formation energy", "method": {"name": "r²SCAN", "program": "our DFT code", "known_error": "On alloys and other crystals with few anions or none in our tests, it missed measured formation enthalpies by 0.05 eV per atom and volumes by 1.5% on average. Its competing phases and elements may have used any of our builds. Put on one zero, their energies agreed within 0.13 meV per atom in nine of ten, but about one magnetic run in fifty ended in another state."}, "notes": ["A learned potential took the relaxation's first steps, and DFT finished it. No distortion of lower symmetry was looked for, except any that an order of spins or orbitals brings, so the crystal may be unstable against one.", "The values with spin–orbit coupling rest on a further run, with no atom moved. All the others leave it out. In our tests on six compounds, our DFT code and VASP differed by 0.01 eV per atom on average in the coupling's effect on the formation energy.", "The hull is built from a list of measured and predicted phases of these elements, in the same method. Most of those were relaxed by a learned potential and then loosely by DFT, which in a few left the potential's cell as it was.", "In our tests the cohesive energies of 22 transition metals missed by 0.4 eV per atom on average, and a compound carries its elements' errors in proportion.", "The states at the Fermi level are averaged over about 0.1 eV.", "A label such as La1 counts that element's sites, in the structure's order.", "The formation energy is relative to double hcp La and fcc Pt.", "Our list of phases has no other structure of this formula, so none was compared."], "values": {"formation_energy_eV_per_atom": -0.975, "energy_above_hull_meV_per_atom": 33, "cohesive_energy_eV_per_atom": 5.56, "band_gap_eV": 0.0, "states_at_fermi_level_per_eV_per_atom": 0.87, "unenhanced_sommerfeld_coefficient_mJ_per_K2_per_mol_of_atoms": 2.05, "density_g_per_cm3": 9.49, "volume_Å3_per_atom": 27.99, "magnetic_order": "none", "formation_energy_with_spin_orbit_eV_per_atom": -0.955, "band_gap_with_spin_orbit_eV": 0.0, "states_at_fermi_level_with_spin_orbit_per_eV_per_atom": 0.84, "dimensions_of_bonding": 3, "is_polar": false, "nearest_neighbours_Å": {"La–Pt": 2.94}, "neighbours": {"La1": "6 Pt at 3.18 Å and 8 La (2 at 3.49 and 6 at 3.72 Å)", "La2": "5 Pt (2 at 2.94, 1 at 3.11 and 2 at 3.68 Å) and 6 La (4 at 3.72 and 2 at 3.73 Å)", "Pt": "9 La (7 at 2.94 to 3.18 and 2 at 3.68 Å)"}, "shortest_distances_of_other_pairs_Å": {"Pt–Pt": 3.98}, "lowest_mixture_of_other_formulas": [{"formula": "La4Pt3", "space_group": "R-3c", "share_of_atoms": 0.583, "formation_energy_eV_per_atom": -1.126, "structure_is_from": "Alexandria"}, {"formula": "La7Pt3", "space_group": "P6_3mc", "share_of_atoms": 0.417, "formation_energy_eV_per_atom": -0.844, "structure_is_from": "the Materials Project"}], "energy_above_that_mixture_meV_per_atom": 33}, "structure": {"cell": {"a": 8.614, "c": 6.97}, "sites": [["La", "4d", "1/3", "2/3", 0], ["La", "6g", 0.2502, 0, 0.25], ["Pt", "6g", 0.6111, 0, 0.25]], "relaxed_in": "r²SCAN", "before_relaxation": {"source": "a calculated one from the Alexandria database", "space_group": "P6_3/mcm", "cell": {"a": 8.669, "c": 6.886}, "sites": [["La", "4d", "1/3", "2/3", 0], ["La", "6g", 0.2485, 0, 0.25], ["Pt", "6g", 0.6108, 0, 0.25]]}}, "notes_on_the_results": {"notes": ["The relaxed crystal is itself among the listed phases, one built by analogy with a form of Tb₅Pt₃.", "No lower state came from starting with parallel or opposed spins."]}, "run_times": {"relaxation_and_ground_state": ["The learned potential PET-MAD, first guess at the structure, which DFT may not use (16 atoms): 11 s on 4 vCPUs (Intel Xeon).", "Our DFT code, r²SCAN single point, 15 runs (16 atoms): from 17 s (80 k-points, light settings) to 87 s (36 k-points, spin-polarised) on 4 vCPUs (Intel Xeon), summing to 13 min.", "Our DFT code, r²SCAN single point, 3 runs (16 atoms, 80 k-points, spin-polarised, light settings): 18 to 47 s each on 16 vCPUs (Intel Xeon), summing to 1.9 min.", "Our DFT code, r²SCAN relaxation (16 atoms, 150 k-points, 7 steps): 30 s on 16 vCPUs (Intel Xeon).", "Our DFT code, r²SCAN single point with band energies (16 atoms, 150 k-points, bands at 68 k-points): 14 s on 16 vCPUs (AMD EPYC).", "Our DFT code, r²SCAN single point with density of states (16 atoms, 80 k-points, 640-point k-mesh for the density of states): 22 s on 16 vCPUs (Intel Xeon).", "Our DFT code, r²SCAN+SOC single point with density of states (16 atoms, 80 k-points, 640-point k-mesh for the density of states): 39 s on 16 vCPUs (AMD EPYC).", "Together these used 1.8 vCPU-hours."]}}